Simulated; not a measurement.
{"formula": "EuBiW2O9", "space_group": "Pnma", "property": "a calculation that gave no result", "of": {"calculation": "magnetocrystalline anisotropy", "settings": {"functional": "r2SCAN", "self-consistent": true}}, "method": {"name": "magnetocrystalline anisotropy, for the crystal as relaxed in r²SCAN", "program": "dft"}, "notes": ["The remaining notes are on the crystal's structure and ground state.", "r²SCAN puts Eu's filled 4f levels too high, which narrows the gap of a compound of divalent Eu or closes it, and its volume can be 5% too small. It also binds trivalent Eu too weakly, by about 0.6 eV for each Eu atom beyond its usual error, in our test against measurement.", "Beside the open 4f shell of trivalent Ce, Eu or Yb, the gap in r²SCAN usually opens at the 4f levels, and was 4 to 8 times too narrow in our tests on five oxides.", "r²SCAN can choose the wrong magnetic order, or give one to a crystal that really has none."], "caution": "The crystal's structure or ground state is in some doubt; see the notes after the results.", "structure": {"cell": {"a": 32.385, "b": 5.664, "c": 3.994}, "sites": [["Eu", "4c", 0.1671, 0.25, 0.2326], ["Bi", "4c", 0.0274, 0.25, 0.8008], ["W", "4c", 0.2942, 0.25, 0.2965], ["W", "4c", 0.4217, 0.25, 0.7946], ["O", "4c", 0.2404, 0.25, 0.2243], ["O", "4c", 0.298, 0.25, 0.7424], ["O", "4c", 0.4275, 0.25, 0.2406], ["O", "8d", 0.0284, 0.5225, 0.234], ["O", "8d", 0.1117, 0.5036, 0.2334], ["O", "8d", 0.1784, 0.0243, 0.729]], "relaxed_in": "r²SCAN", "starting_structure": "a measured one from the Crystallography Open Database"}, "ground_state": {"method": "r²SCAN", "program": "dft", "energy_above_hull_meV_per_atom": 0, "magnetic_order": "ferromagnetic", "kind_of_order_is_decided_in_this_method": false}, "notes_on_the_results": {"notes": ["The anisotropy is not settled, since the spins' response to spin–orbit coupling comes out unstable. An unstable response may be the method's fault, or the calculated collinear order may be no minimum.", "The remaining notes are on the crystal's structure and ground state.", "Its Eu has a moment of about 6 μB, which marks it as trivalent, or nearly so. The real trivalent ion has no moment in its ground state, since its orbital moment, which is left out here, cancels its spin. r²SCAN also puts its one empty majority-spin 4f level at or just above the Fermi level, which closes any real gap or makes it far too narrow.", "The magnetic order is undecided, since the lowest states are too close to rank with confidence.", "The ground state's band edges weren't searched for again with spin–orbit coupling, so its gap with that may be too wide."]}, "run_times": {"this_calculation": ["r²SCAN single point with force-theorem magnetic anisotropy, stopped by an error, 3 runs (52 atoms, 35 k-points, spin-polarised): 4.1 to 7.2 min each on 16 vCPUs, summing to 16 min."]}}